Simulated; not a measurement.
{"title": "On bare anatase TiO₂(101), Al(CH₃)₃ converts the oxide: one Ti atom leaves with CH₃ ligands, and the rest of the reagent stays", "sort": "conversion", "process": "A model of a step in thermal atomic layer etching. Materials and reagents are varied systematically, so this pair needn't be a known or workable etch.", "surface": "bare anatase TiO₂(101). The reacting atom is one of the top Ti atoms, chosen for its low coordination. It starts with 5 O as neighbours.", "notation": "Each energy is that of its equation's right side less the left, so it's negative where energy is released. What isn't in square brackets is a gas.", "series": [{"series": "On oxides, Al(CH₃)₃ converts the oxide: a metal atom leaves with CH₃ ligands, and the rest of the reagent stays", "what_changes": "the surface", "here": "bare anatase TiO₂(101)"}, {"series": "On bare anatase TiO₂(101), a reagent converts the oxide: one Ti atom leaves with CH₃ ligands, and the rest of the reagent stays", "what_changes": "the reagent", "here": "Al(CH₃)₃"}, {"series": "On bare anatase TiO₂(101), M(CH₃)₃ converts the oxide: one Ti atom leaves with CH₃ ligands, and the rest of the reagent stays", "what_changes": "the central atom M", "here": "Al"}], "method": {"slab": "The slab was cut from the bulk crystal, with 4 corrugated layers, of which the lowest is held. Its back is bare and relaxed. For this record DFT relaxed all but the 48 held atoms of the slab's 192 (Ti₆₄O₁₂₈), in a periodic cell of 12.73 by 12.73 Å at 107° (1.55 nm²) that is 32.5 Å high.", "dft": "Plane-wave PAW DFT in our DFT code, with a cutoff of 570 eV (around which the plane waves fade out), the Γ point alone, Gaussian smearing of 0.02 eV and a dipole correction. Each gas is one molecule in a box, at the same cutoff. Structures were converged on r²SCAN+rVV10's own forces, to 0.03 eV/Å unless a doubt says otherwise, by our optimiser, in which a learned potential only chooses the next point. Each energy is then a single point with a search for lower electronic states, magnetic ones included. The values in HSE06-D3(BJ), rev-vdW-DF2, RPBE and ωB97M-V are such single points on r²SCAN+rVV10's structures, and not those methods' own minima or saddles. RPBE has no dispersion term, so can put a state that dispersion binds, as it does a large adsorbed molecule, far too high.", "search": "Each changed surface was searched with the potential PET-MAD-S 1.6, learned from r²SCAN without spin, with D3(BJ) added, in 480 relaxations from random starts, short hot dynamics, ligands placed anew and hops of anions. Only forms in which every ligand is whole and bonded to some metal atom or the new centre, and no other metal atom has moved by over 1.6 Å, were counted. Those counts include a deeper search, from new starts and with more moves of anions, for the surface with 2 Al in place of its Ti atom, and 2 CH₃ adsorbed. Molecules' shapes and spins were searched with the learned potential OrbMol-v2. DFT relaxed the lowest one or few of each, and its own lowest is given. A lower form may exist."}, "known_errors": ["This sort of step hasn't been checked against measurements on surfaces.", "A search with twice the effort and another seed led DFT to a form of one of the changed surfaces over 0.1 eV lower in 11 of 46 repeated cases (by up to 1.33 eV). Those repeats were made without any deeper search. On halides, slabs with 1.5 to 2.1 times the atoms changed 12 cases' energies by 0.076 eV on average (2.1% of their mean size), and by at most 0.22. VASP, on the same structures and where it found the same total moments, changed 26 cases' energies by 0.035 eV on average (1.3% of their mean size), and by at most 0.18. A finer k-mesh changed 24 cases' energies by 0.007 eV on average (0.2% of their mean size), and by at most 0.08.", "With two or more ligands on the atom, one search alone can miss a far lower form. ", "Molecules and crystals passed our check of the changes between like cases, against measured or tabulated enthalpies, which include the vibrations that these energies lack. r²SCAN+rVV10's mean errors, with their shares of the enthalpies' mean size, were 0.17 eV (5%) for 19 sublimations of halides, 0.10 eV (9%) for 13 gaseous dimers and adducts, 0.31 eV (33%) for 9 gas reactions that each exchange two to four F for Cl (half of it from InF₃ alone) and 0.33 eV (35%) for 4 reactions that form gaseous acetylacetonates. In the first two groups its values mostly lie above the enthalpies. On r²SCAN+rVV10's structures the four shares were 4, 8, 50 and 52% in HSE06-D3(BJ); 11, 10, 39 and 46% in rev-vdW-DF2; 43, 42, 41 and 53% in RPBE; 4, 5, 35 and 24% in ωB97M-V.", "Energies are electronic ones, extrapolated to no smearing, with no zero-point, thermal or entropy terms and no spin–orbit coupling. They hold for this slab and coverage, and the slab's size wasn't varied for this case.", "These are differences between minima. No barrier was calculated, nor any decomposition of the ligands, and each gas is the one written molecule, though some would condense or form larger ones.", "A conversion counts from the free reagent and the bare surface, so it includes the binding of all that stays. The merely adsorbed reagent may lie far lower, so a negative value doesn't show that the oxide is etched."], "values": [{"quantity": "energy of the conversion", "definition": "[the starting surface] + 2 Al(CH₃)₃ → [the surface with 2 Al in place of its Ti atom, and 2 CH₃ adsorbed] + Ti(CH₃)₄", "eV": {"r²SCAN+rVV10": -1.47, "HSE06-D3(BJ)": -1.46, "rev-vdW-DF2": -0.97, "RPBE": -0.02, "ωB97M-V": -1.59}, "agreement": "The 4 methods with dispersion agree on the sign, and span 0.62 eV, or 42% of r²SCAN+rVV10's value."}], "notes": ["In the search for the surface with 2 Al in place of its Ti atom, and 2 CH₃ adsorbed, the learned potential met a form 0.80 eV below its own lowest, in which a ligand broke up or bonded to another atom than a metal's, and which DFT didn't calculate. That form was passed over, so the state may be metastable."], "states": {"about": "All of these are r²SCAN+rVV10's, unless a key names another method. An atom's number is its place in the cell, and a bonded neighbour is any atom within about 1.3 times the sum of the covalent radii. A slab's gap and edges are those of the whole thin slab at its k-points, surface states and underside included, so they aren't the material's own. Where a molecule has no bound empty level, its LUMO is a state of its box. The dipole is the whole cell's, and is positive where its positive end is on top. Numbers differ from state to state. Positions are those of the reacting atom, its ligands and their bonded neighbours, or of the atoms around a vacancy, with the vacuum along +z.", "each": [{"state": "the starting surface", "formula": "Ti₆₄O₁₂₈", "bonded_neighbours_Å": {"Ti181": "O149 1.77, O189 1.82, O173 1.97, O175 1.97, O164 2.03"}, "bonds_that_tie_it_to_the_surface_Å": {"Ti181": [1.77, 1.82, 1.97, 1.97, 2.03]}, "bader_charges_e": {"Ti181": 2.29}, "gap_eV": {"r²SCAN+rVV10": 2.84, "HSE06-D3(BJ)": 3.98}, "band_edges_from_the_vacuum_eV": {"r²SCAN+rVV10": {"highest_filled": -7.83, "lowest_empty": -4.99}, "HSE06-D3(BJ)": {"highest_filled": -8.55, "lowest_empty": -4.58}}, "dipole_e_Å": 0.01, "positions_Å": "O149 4.03 8.75 16.42; O164 6.37 7.03 17.39; O173 4.08 6.37 18.14; O175 6.32 9.41 18.14; Ti181 4.79 8.19 17.92; O189 3.51 9.14 18.80"}, {"state": "Al(CH₃)₃", "formula": "AlC₃H₉", "bonded_neighbours_Å": {"Al1": "C2 1.95, C10 1.95, C6 1.95"}, "bader_charges_e": {"Al1": 2.35, "C10": -0.75}}, {"state": "the surface with 2 Al in place of its Ti atom, and 2 CH₃ adsorbed", "formula": "Al₂Ti₆₃C₂H₆O₁₂₈", "other_starts_relaxed_by_dft_lie_higher_by_eV": [0.14, 0.21, 0.27, 0.28], "bonded_neighbours_Å": {"Al192": "O149 1.79, O188 1.86, O164 1.86, O175 1.91, O173 1.91", "Al193": "O188 1.86, O190 1.90, C198 1.96, C194 1.98"}, "bonds_that_tie_it_to_the_surface_Å": {"Al192": [1.79, 1.86, 1.86, 1.91, 1.91], "Al193": [1.86, 1.9]}, "ligands'_bonds_to_metal_atoms_Å": ["CH₃: C194–Al193 1.98", "CH₃: C198–Al193 1.96"], "bader_charges_e": {"Al192": 2.59, "Al193": 2.47, "C194": -0.74, "C198": -0.72, "sum over the ligands": -1.55}, "gap_eV": {"r²SCAN+rVV10": 1.59, "HSE06-D3(BJ)": 2.59}, "band_edges_from_the_vacuum_eV": {"r²SCAN+rVV10": {"highest_filled": -6.63, "lowest_empty": -5.04}, "HSE06-D3(BJ)": {"highest_filled": -7.23, "lowest_empty": -4.64}}, "dipole_e_Å": -0.03, "positions_Å": "O149 3.93 8.71 16.40; O164 6.29 7.09 17.38; O173 4.06 6.45 18.12; O175 6.29 9.42 17.98; O188 3.74 9.36 18.75; O190 5.51 11.88 18.79; Al192 4.85 8.18 17.83; Al193 4.42 10.71 19.82; C194 2.92 11.82 20.50; H195 1.92 11.40 20.37; H196 3.04 11.89 21.59; H197 2.91 12.87 20.19; C198 5.62 9.91 21.15; H199 5.06 9.26 21.82; H200 6.44 9.31 20.74; H201 6.07 10.68 21.78"}, {"state": "Ti(CH₃)₄", "formula": "TiC₄H₁₂", "bonded_neighbours_Å": {"Ti1": "C2 2.07, C10 2.07, C14 2.07, C6 2.07"}, "bader_charges_e": {"Ti1": 1.93, "C2": -0.47, "C6": -0.47, "C10": -0.48, "C14": -0.47}, "homo_lumo_gap_eV": {"r²SCAN+rVV10": 4.02, "HSE06-D3(BJ)": 5.35}, "positions_Å": "Ti1 8.28 8.24 8.99; C2 7.58 7.26 10.67; H3 8.01 7.71 11.57; H4 6.49 7.34 10.73; H5 7.85 6.20 10.63; C6 7.21 7.62 7.33; H7 6.17 7.99 7.39; H8 7.66 8.01 6.42; H9 7.19 6.53 7.28; C10 10.28 7.80 8.72; H11 10.83 7.95 9.65; H12 10.41 6.76 8.40; H13 10.71 8.46 7.95; C14 8.05 10.28 9.23; H15 7.03 10.52 9.55; H16 8.74 10.66 10.00; H17 8.25 10.80 8.29"}]}, "run_times": ["r²SCAN+rVV10 relaxation in our DFT code, with the learned potential PET-MAD choosing the steps, 6 runs (192 to 201 atoms): 102 to 786 s each on 16 vCPUs (AMD EPYC, Intel Xeon).", "r²SCAN+rVV10 single point in our DFT code, with a search for lower electronic states, 6 runs (192 to 201 atoms): 191 to 420 s each on 16 vCPUs (AMD EPYC, Intel Xeon 6975P-C).", "search for low forms with the learned potential PET-MAD and D3(BJ), 4 runs (195 to 201 atoms): 3,190 to 7,698 s each on 16 vCPUs (AMD EPYC, Intel Xeon).", "search for low forms with the learned potential PET-MAD and D3(BJ) (192 atoms): 4,160 s on 32 vCPUs (AMD EPYC).", "rev-vdW-DF2 single point in our DFT code, with a search for lower electronic states, 2 runs (192 to 201 atoms): 139 to 201 s each on 16 vCPUs (AMD EPYC).", "RPBE single point in our DFT code, with a search for lower electronic states, 2 runs (192 to 201 atoms): 111 to 202 s each on 16 vCPUs (Intel Xeon).", "HSE06-D3(BJ) single point in our DFT code, with a search for lower electronic states (192 atoms): 30 s on one H200.", "ωB97M-V single point in our DFT code, with a search for lower electronic states (192 atoms): 55 s on one H200.", "search for a molecule's low forms with the learned potential OrbMol-v2, 2 runs (13 to 17 atoms): 18 to 36 s each on 8 vCPUs (AMD EPYC, Intel Xeon).", "r²SCAN+rVV10 relaxation of a molecule in our DFT code, with the learned potential OrbMol-v2 choosing the steps, 2 runs (13 to 17 atoms): 20 to 25 s each on 16 vCPUs (AMD EPYC).", "r²SCAN+rVV10 single point of a molecule in our DFT code, with a search for lower electronic states, 2 runs (13 to 17 atoms): 50 to 76 s each on 8 vCPUs (AMD EPYC).", "rev-vdW-DF2 single point of a molecule in our DFT code, with a search for lower electronic states, 2 runs (13 to 17 atoms): 33 to 35 s each on 8 vCPUs (AMD EPYC).", "RPBE single point of a molecule in our DFT code, with a search for lower electronic states, 2 runs (13 to 17 atoms): 19 s each on 8 vCPUs (AMD EPYC).", "HSE06-D3(BJ) single point of a molecule in our DFT code, with a search for lower electronic states (13 atoms): 41 s on 8 vCPUs (AMD EPYC).", "a run of our DFT code that needed more memory (13 atoms): 31 s on 8 vCPUs (AMD EPYC).", "ωB97M-V single point of a molecule in our DFT code, with a search for lower electronic states, 2 runs (13 to 17 atoms): 15 to 19 s each on one H200.", "HSE06-D3(BJ) single point in our DFT code, with a search for lower electronic states (201 atoms): 833 s on 16 vCPUs (AMD EPYC).", "a run of our DFT code that needed more memory (201 atoms): 918 s on 16 vCPUs (AMD EPYC).", "ωB97M-V single point in our DFT code, with a search for lower electronic states (201 atoms): 3,891 s on 32 vCPUs (Intel Xeon).", "HSE06-D3(BJ) single point of a molecule in our DFT code, with a search for lower electronic states (17 atoms): 9 s on one H200."]}